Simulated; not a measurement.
{"formula": "Ba2CaCr2O6", "space_group": "I4/mmm", "property": "orbital make-up of the electronic states", "method": {"name": "r²SCAN+U (U = 1 eV on Cr), with Löwdin's projections of the states", "program": "our DFT code", "known_error": "In our tests on eleven compounds of Cr to Ni, VASP's U, which acts on other orbitals than our DFT code's, gave the d states 1 to 9 points more of the valence edge, in one made the lowest empty state another band's, and moved the d states' centre up by up to 0.4 eV and the anion's p down by up to 0.6 in the five where those were compared, while another choice of orbitals often changes a share by 10 to 60% of itself."}, "notes": ["Our DFT code projects the states on free atoms' orbitals, made orthogonal by Löwdin's method, and our own script averages over energy, so counts and shares are approximate.", "A shell's centre is the mean energy of the middle 80% of its filled states, over all its element's atoms, and its marks are the means around their 10% and 90% points. Its count includes its share of the bonds, so a formally empty shell has one too.", "What a shell has below the lowest energy that is counted, as in the 2s bands of N, O and F, is left out, so its count can be short.", "Energies are from the valence-band top, and states are counted down to −12 eV, or −17 for Ba 5p. A shell may have gaps between its marks, so its centre is a mean and needn't be a level. Weight in a distant band can pull a mark far out, and the centre too.", "The U lowers the filled states of the shell that it acts on and raises the empty ones, so these figures depend on its size.", "The shares of the highest filled and the lowest empty state are means over any states that are degenerate with them. Those within 0.3 eV can differ, since a flatter band nearby can outweigh that state.", "The rest of the states lies in shells that aren't named, such as most elements' outer s, or in no orbital, as between the atoms. Most metals' empty p shells aren't projected on, so their neighbours' counts and shares take in part of that weight.", "The empty d shells of Ba and Ca are projected on for the shares, and not for the counts.", "The d shells of Ba and Ca are wide enough to take in part of the neighbours' states, so their weight in the filled states can be too high.", "These states are calculated without spin–orbit coupling, which would split Ba 5p.", "The remaining notes are on the crystal's structure and ground state.", "In our tests on oxides, the gap in r²SCAN with a U missed measured ones by 0.5 eV on average, and was about as often too wide as too narrow.", "r²SCAN+U can choose the wrong magnetic order, or give one to a crystal that really has none."], "structure": {"cell": {"a": 3.926, "c": 20.15}, "sites": [["Ba", "4e", 0, 0, 0.1776], ["Ca", "2a", 0, 0, 0], ["Cr", "4e", 0, 0, 0.4081], ["O", "4e", 0, 0, 0.3141], ["O", "8g", 0, 0.5, 0.0758]], "relaxed_in": "r²SCAN+U (U = 1 eV on Cr)", "starting_structure": "a calculated one from the Open Quantum Materials Database"}, "values": {"filled_shells": {"Ba 5p": {"electrons_per_atom": 5.8, "centre_eV": -11.76, "lower_mark_eV": -12.1, "upper_mark_eV": -10.4}, "Cr 3d": {"electrons_per_atom": 4.2, "centre_eV": -2.53, "lower_mark_eV": -4.7, "upper_mark_eV": -0.3}, "O 2p": {"electrons_per_atom": 5.2, "centre_eV": -3.07, "lower_mark_eV": -4.8, "upper_mark_eV": -1.3}}, "shares_within_0.3_eV_of_the_valence_band_top_percent": {"Cr 3d": 55, "O 2p": 38, "Ba 5d": 2, "Ca 3d": 1, "the rest": 4}, "shares_within_0.3_eV_of_the_conduction_band_bottom_percent": {"Cr 3d": 53, "Ca 3d": 20, "O 2p": 17, "Ba 5d": 2, "the rest": 8}, "shares_of_the_highest_filled_state_percent": {"Cr 3d": 59, "O 2p": 31, "Ba 5d": 3, "Ca 3d": 1, "the rest": 6}, "shares_of_the_lowest_empty_state_percent": {"Cr 3d": 53, "Ca 3d": 23, "O 2p": 14, "Ba 5d": 3, "the rest": 8}}, "ground_state": {"method": "r²SCAN+U", "program": "our DFT code", "energy_above_hull_meV_per_atom": 39, "magnetic_order": "antiferromagnetic"}, "notes_on_the_results": {"notes": ["The highest energy at which Ba 5p holds most of the states is −11.39 eV, and the next band begins 5.40 eV above that."]}, "run_times": {"this_property": ["Our DFT code, r²SCAN+U single point with density of states, 2 runs (11 atoms, 8×8×8 k-mesh, 15×15×15 k-mesh for the density of states, spin-polarised): 64 to 78 s each on 16 vCPUs (AMD EPYC).", "Of these, the runs added for the analysis of the shells (methods run: r²SCAN+U) used 21 vCPU-minutes.", "Of these, the runs added for the analysis of the band edges (methods run: r²SCAN+U) used 17 vCPU-minutes.", "A calculation may also rest on runs that weren't added for it."]}}